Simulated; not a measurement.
{"series": "dissociative adsorption, as the face changes (reaction: B₂H₆(g) → BH₃* + BH₃(g); crystal: Ge; cover of the other sites: H)", "what_changes": "the face", "about": "These values are gathered from the members' own records, and the series may have further members that aren't given here. A pair of members is compared in the methods that have both. The methods disagree on it if two put it in opposite orders, each by more than any stated margin, and it's otherwise too close to tell if one is within that margin. Signs are counted likewise. A percentage is null where the mean size is within the margin. Agreement between methods doesn't show that they're right.", "quantities": [{"quantity": "the largest rise on the whole way from the reactants to the products, any desorption included, in eV", "methods_and_checks": [{"for": ["(001)-2×1, at the two atoms of one dimer (bare Ge and bare Ge)"], "about": "Plane-wave PAW DFT on slabs in the DFT code, with no zero-point terms. A learned potential proposed the structures, r²SCAN+rVV10 converged them, and any other method is a single point on those. This sort of step missed our check against measurements. Against 3 measured activation energies of hydrides' and HCl's sticking on Si(001) and Ge(001), with zero-point terms added and the lowest of our mechanisms for each, r²SCAN+rVV10 was off by 0.33 eV on average (98% of their mean size), and too low in each. On the same structures the error was 0.26 eV (77%) in HSE06-D3(BJ), 0.21 eV (62%) in rev-vdW-DF2, 0.19 eV (57%) in RPBE. An apparent activation energy of sticking is only a rough measure of the saddle's energy from the gas. RPBE has no dispersion term, so can put a state that dispersion binds, as it does a large adsorbed molecule, far too high. The methods' agreement is therefore also counted without it. A value “on a cluster” is a hybrid's on the slab, corrected to the named method on a cluster that is cut from it, and so isn't independent of that hybrid's."}, {"for": ["(110), at two bonded surface atoms (bare Ge and bare Ge)"], "about": "Plane-wave PAW DFT on slabs in the DFT code, with no zero-point terms. A learned potential proposed the structures, r²SCAN+rVV10 converged them, and any other method is a single point on those. This sort of step missed our check against measurements. Against 3 measured activation energies of hydrides' and HCl's sticking on Si(001) and Ge(001), with zero-point terms added and the lowest of our mechanisms for each, r²SCAN+rVV10 was off by 0.33 eV on average (98% of their mean size), and too low in each. On the same structures the error was 0.26 eV (77%) in HSE06-D3(BJ), 0.21 eV (62%) in rev-vdW-DF2, 0.19 eV (57%) in RPBE. An apparent activation energy of sticking is only a rough measure of the saddle's energy from the gas. RPBE has no dispersion term, so can put a state that dispersion binds, as it does a large adsorbed molecule, far too high. The methods' agreement is therefore also counted without it."}], "members": [{"member": "(001)-2×1, at the two atoms of one dimer (bare Ge and bare Ge)", "r²SCAN+rVV10": 0.9, "HSE06-D3(BJ)": 1.04, "rev-vdW-DF2": 1.1, "RPBE": 0.99, "ωB97M-V on a cluster": 0.93}, {"member": "(110), at two bonded surface atoms (bare Ge and bare Ge)", "r²SCAN+rVV10": 1.33, "HSE06-D3(BJ)": 1.43, "rev-vdW-DF2": 1.32, "RPBE": 1.25}], "agreement": {"margin": 0.03, "all methods but RPBE and ωB97M-V on a cluster": {"on_each_member's_sign": {"agree": 2, "disagree": 0}, "on_each_pair's_order": {"agree": 1, "disagree": 0}}, "all methods": {"on_each_member's_sign": {"agree": 2, "disagree": 0}, "on_each_pair's_order": {"agree": 1, "disagree": 0}}, "HSE06-D3(BJ) against r²SCAN+rVV10": {"on_each_member's_sign": {"agree": 2, "disagree": 0}, "on_each_pair's_order": {"agree": 1, "disagree": 0}, "mean_difference": 0.12, "mean_absolute_difference_as_percent_of_the_mean_size": 10.8, "mean_absolute_difference_in_changes_between_members_as_percent_of_their_mean_size": 9.3}, "rev-vdW-DF2 against r²SCAN+rVV10": {"on_each_member's_sign": {"agree": 2, "disagree": 0}, "on_each_pair's_order": {"agree": 1, "disagree": 0}, "mean_difference": 0.095, "mean_absolute_difference_as_percent_of_the_mean_size": 9.4, "mean_absolute_difference_in_changes_between_members_as_percent_of_their_mean_size": 48.8}, "RPBE against r²SCAN+rVV10": {"on_each_member's_sign": {"agree": 2, "disagree": 0}, "on_each_pair's_order": {"agree": 1, "disagree": 0}, "mean_difference": 0.005, "mean_absolute_difference_as_percent_of_the_mean_size": 7.6, "mean_absolute_difference_in_changes_between_members_as_percent_of_their_mean_size": 39.5}}}, {"quantity": "the adsorption energy, in eV", "methods_and_checks": [{"for": ["(001)-2×1, at the two atoms of one dimer (bare Ge and bare Ge)"], "about": "Plane-wave PAW DFT on slabs in the DFT code, with no zero-point terms. A learned potential proposed the structures, r²SCAN+rVV10 converged them, and any other method is a single point on those. This sort of step missed our check against measurements. Against 3 measured activation energies of hydrides' and HCl's sticking on Si(001) and Ge(001), with zero-point terms added and the lowest of our mechanisms for each, r²SCAN+rVV10 was off by 0.33 eV on average (98% of their mean size), and too low in each. On the same structures the error was 0.26 eV (77%) in HSE06-D3(BJ), 0.21 eV (62%) in rev-vdW-DF2, 0.19 eV (57%) in RPBE. An apparent activation energy of sticking is only a rough measure of the saddle's energy from the gas. RPBE has no dispersion term, so can put a state that dispersion binds, as it does a large adsorbed molecule, far too high. The methods' agreement is therefore also counted without it. A value “on a cluster” is a hybrid's on the slab, corrected to the named method on a cluster that is cut from it, and so isn't independent of that hybrid's."}, {"for": ["(110), at two bonded surface atoms (bare Ge and bare Ge)"], "about": "Plane-wave PAW DFT on slabs in the DFT code, with no zero-point terms. A learned potential proposed the structures, r²SCAN+rVV10 converged them, and any other method is a single point on those. This sort of step missed our check against measurements. Against 3 measured activation energies of hydrides' and HCl's sticking on Si(001) and Ge(001), with zero-point terms added and the lowest of our mechanisms for each, r²SCAN+rVV10 was off by 0.33 eV on average (98% of their mean size), and too low in each. On the same structures the error was 0.26 eV (77%) in HSE06-D3(BJ), 0.21 eV (62%) in rev-vdW-DF2, 0.19 eV (57%) in RPBE. An apparent activation energy of sticking is only a rough measure of the saddle's energy from the gas. RPBE has no dispersion term, so can put a state that dispersion binds, as it does a large adsorbed molecule, far too high. The methods' agreement is therefore also counted without it."}], "members": [{"member": "(001)-2×1, at the two atoms of one dimer (bare Ge and bare Ge)", "r²SCAN+rVV10": -0.31, "HSE06-D3(BJ)": -0.41, "rev-vdW-DF2": -0.3, "RPBE": 0.19, "ωB97M-V on a cluster": -0.4}, {"member": "(110), at two bonded surface atoms (bare Ge and bare Ge)", "r²SCAN+rVV10": -0.29, "HSE06-D3(BJ)": -0.39, "rev-vdW-DF2": -0.25, "RPBE": 0.19}], "agreement": {"margin": 0.03, "all methods but RPBE and ωB97M-V on a cluster": {"on_each_member's_sign": {"agree": 2, "disagree": 0}, "on_each_pair's_order": {"agree": 0, "disagree": 0, "too_close_to_tell": 1}}, "all methods": {"on_each_member's_sign": {"agree": 0, "disagree": 2}, "on_each_pair's_order": {"agree": 0, "disagree": 0, "too_close_to_tell": 1}}, "HSE06-D3(BJ) against r²SCAN+rVV10": {"on_each_member's_sign": {"agree": 2, "disagree": 0}, "on_each_pair's_order": {"agree": 0, "disagree": 0, "too_close_to_tell": 1}, "mean_difference": -0.1, "mean_absolute_difference_as_percent_of_the_mean_size": 33.3, "mean_absolute_difference_in_changes_between_members_as_percent_of_their_mean_size": null}, "rev-vdW-DF2 against r²SCAN+rVV10": {"on_each_member's_sign": {"agree": 2, "disagree": 0}, "on_each_pair's_order": {"agree": 0, "disagree": 0, "too_close_to_tell": 1}, "mean_difference": 0.025, "mean_absolute_difference_as_percent_of_the_mean_size": 8.3, "mean_absolute_difference_in_changes_between_members_as_percent_of_their_mean_size": null}, "RPBE against r²SCAN+rVV10": {"on_each_member's_sign": {"agree": 0, "disagree": 2}, "on_each_pair's_order": {"agree": 0, "disagree": 0, "too_close_to_tell": 1}, "mean_difference": 0.49, "mean_absolute_difference_as_percent_of_the_mean_size": 163.3, "mean_absolute_difference_in_changes_between_members_as_percent_of_their_mean_size": null}}}, {"quantity": "the reaction energy, in eV", "methods_and_checks": [{"for": ["(001)-2×1, at the two atoms of one dimer (bare Ge and bare Ge)"], "about": "Plane-wave PAW DFT on slabs in the DFT code, with no zero-point terms. A learned potential proposed the structures, r²SCAN+rVV10 converged them, and any other method is a single point on those. This sort of step missed our check against measurements. Against 3 measured activation energies of hydrides' and HCl's sticking on Si(001) and Ge(001), with zero-point terms added and the lowest of our mechanisms for each, r²SCAN+rVV10 was off by 0.33 eV on average (98% of their mean size), and too low in each. On the same structures the error was 0.26 eV (77%) in HSE06-D3(BJ), 0.21 eV (62%) in rev-vdW-DF2, 0.19 eV (57%) in RPBE. An apparent activation energy of sticking is only a rough measure of the saddle's energy from the gas. RPBE has no dispersion term, so can put a state that dispersion binds, as it does a large adsorbed molecule, far too high. The methods' agreement is therefore also counted without it. A value “on a cluster” is a hybrid's on the slab, corrected to the named method on a cluster that is cut from it, and so isn't independent of that hybrid's."}, {"for": ["(110), at two bonded surface atoms (bare Ge and bare Ge)"], "about": "Plane-wave PAW DFT on slabs in the DFT code, with no zero-point terms. A learned potential proposed the structures, r²SCAN+rVV10 converged them, and any other method is a single point on those. This sort of step missed our check against measurements. Against 3 measured activation energies of hydrides' and HCl's sticking on Si(001) and Ge(001), with zero-point terms added and the lowest of our mechanisms for each, r²SCAN+rVV10 was off by 0.33 eV on average (98% of their mean size), and too low in each. On the same structures the error was 0.26 eV (77%) in HSE06-D3(BJ), 0.21 eV (62%) in rev-vdW-DF2, 0.19 eV (57%) in RPBE. An apparent activation energy of sticking is only a rough measure of the saddle's energy from the gas. RPBE has no dispersion term, so can put a state that dispersion binds, as it does a large adsorbed molecule, far too high. The methods' agreement is therefore also counted without it."}], "members": [{"member": "(001)-2×1, at the two atoms of one dimer (bare Ge and bare Ge)", "r²SCAN+rVV10": 0.58, "HSE06-D3(BJ)": 0.63, "rev-vdW-DF2": 0.8, "RPBE": 0.99, "ωB97M-V on a cluster": 0.53}, {"member": "(110), at two bonded surface atoms (bare Ge and bare Ge)", "note": "In rev-vdW-DF2 and RPBE another of its products lies lower.", "r²SCAN+rVV10": 0.95, "HSE06-D3(BJ)": 0.98, "rev-vdW-DF2": 1.17, "RPBE": 1.4}], "agreement": {"margin": 0.03, "all methods but RPBE and ωB97M-V on a cluster": {"on_each_member's_sign": {"agree": 2, "disagree": 0}, "on_each_pair's_order": {"agree": 1, "disagree": 0}}, "all methods": {"on_each_member's_sign": {"agree": 2, "disagree": 0}, "on_each_pair's_order": {"agree": 1, "disagree": 0}}, "HSE06-D3(BJ) against r²SCAN+rVV10": {"on_each_member's_sign": {"agree": 2, "disagree": 0}, "on_each_pair's_order": {"agree": 1, "disagree": 0}, "mean_difference": 0.04, "mean_absolute_difference_as_percent_of_the_mean_size": 5.2, "mean_absolute_difference_in_changes_between_members_as_percent_of_their_mean_size": 5.4}, "rev-vdW-DF2 against r²SCAN+rVV10": {"on_each_member's_sign": {"agree": 2, "disagree": 0}, "on_each_pair's_order": {"agree": 1, "disagree": 0}, "mean_difference": 0.22, "mean_absolute_difference_as_percent_of_the_mean_size": 28.8, "mean_absolute_difference_in_changes_between_members_as_percent_of_their_mean_size": 0.0}, "RPBE against r²SCAN+rVV10": {"on_each_member's_sign": {"agree": 2, "disagree": 0}, "on_each_pair's_order": {"agree": 1, "disagree": 0}, "mean_difference": 0.43, "mean_absolute_difference_as_percent_of_the_mean_size": 56.2, "mean_absolute_difference_in_changes_between_members_as_percent_of_their_mean_size": 10.8}}}]}